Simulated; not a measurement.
{"formula": "Th2Np2N7", "space_group": "Fd-3m", "property": "relaxed structure and formation energy", "method": {"name": "r²SCAN", "program": "dft", "known_error": "On compounds of Pa to Cm in our tests, with or without rVV10, it missed over 50 measured formation enthalpies by 0.07 to 0.08 eV per atom and 147 volumes by 2.2% on average."}, "notes": ["A learned potential took the relaxation's first steps, and DFT finished it. No distortion of lower symmetry was looked for, except any that an order of spins or orbitals brings, so the crystal may be unstable against one.", "The values with spin–orbit coupling rest on a further run, with no atom moved and the spins started along c. All the others leave it out. With Pa to Cm we haven't tested the coupling's effect on the formation energy against measurement, and it can differ much between functionals and between programs.", "The hull is built from a list of measured and predicted phases of these elements, in the same method. Most of those were relaxed by a learned potential and then loosely by DFT, which in a few left the potential's cell as it was.", "In our tests the cohesive energies of Th to Cm missed by up to 1 eV per atom.", "A label such as N1 counts that element's sites, in the structure's order.", "The formation energy is relative to fcc Th, α-Np and N₂ molecules.", "Our list of phases has no other structure of this formula, so none was compared.", "A partly filled 5f shell has several states in r²SCAN, and a calculation can end in one that is up to 0.1 eV per atom above the lowest, with another gap and another ranking of the magnetic orders.", "The moments on neptunium are the spins alone, without the orbital moment, which opposes the spin and is usually as large or larger. The real moments on neptunium, and their order, may be quite different, or they may vanish.", "Thorium and neptunium have no stable isotopes, so this crystal is radioactive.", "Its two gaps alone don't show whether spin–orbit coupling has inverted the bands.", "With spin–orbit coupling a gap in r²SCAN is usually too narrow, unless the bands are inverted, so it needn't be nearer the real one than the gap without.", "r²SCAN can choose the wrong magnetic order, or give one to a crystal that really has none."], "values": {"formation_energy_eV_per_atom": -1.553, "energy_above_hull_meV_per_atom": 0, "cohesive_energy_eV_per_atom": 6.47, "band_gap_eV": 0.56, "gap_is_direct": false, "least_direct_gap_eV": 0.59, "density_g_per_cm3": 10.75, "volume_Å3_per_atom": 14.55, "magnetic_order": "ferromagnetic", "kind_of_order_is_decided_in_this_method": true, "net_moment_μB_per_formula_unit": 1.0, "formation_energy_with_spin_orbit_eV_per_atom": -1.604, "band_gap_with_spin_orbit_eV": 0.35, "dimensions_of_bonding": 3, "is_polar": false, "nearest_neighbours_Å": {"Np–N": 2.13, "Th–N": 2.35}, "neighbours": {"Th": "8 N (2 at 2.35 and 6 at 2.63 Å), 6 Th at 3.84 Å and 6 Np at 3.84 Å", "Np": "6 N at 2.13 Å, 6 Np at 3.84 Å and 6 Th at 3.84 Å [NpN₆ octahedron, angles 82 to 98°]", "N1": "4 Th at 2.35 Å", "N2": "2 Np at 2.13 Å (129° apart) and 2 Th at 2.63 Å"}, "lowest_mixture_of_other_formulas": [{"formula": "Th3NpN6", "space_group": "R-3", "share_of_atoms": 0.606, "formation_energy_eV_per_atom": -1.753, "structure_is_from": "Alexandria"}, {"formula": "Np16N25", "space_group": "R3", "share_of_atoms": 0.311, "formation_energy_eV_per_atom": -1.52, "structure_is_by_analogy": true}, {"formula": "N2", "space_group": "Pa-3", "share_of_atoms": 0.083, "formation_energy_eV_per_atom": -0.016, "structure_is_from": "the Materials Project"}], "energy_above_that_mixture_meV_per_atom": -17}, "structure": {"origin_choice": 2, "cell": {"a": 10.858}, "sites": [["Th", "16c", 0, 0, 0], ["Np", "16d", 0.5, 0.5, 0.5], ["N", "8a", 0.125, 0.125, 0.125], ["N", "48f", 0.4155, 0.125, 0.125]], "relaxed_in": "r²SCAN", "before_relaxation": {"source": "a calculated one from the Alexandria database", "space_group": "Fd-3m", "origin_choice": 2, "cell": {"a": 10.877}, "sites": [["Th", "16c", 0, 0, 0], ["Np", "16d", 0.5, 0.5, 0.5], ["N", "8a", 0.125, 0.125, 0.125], ["N", "48f", 0.415, 0.125, 0.125]]}}, "notes_on_the_results": {"notes": ["Through its 8 N, Th shares edges with 6 Th and 6 Np. Through its 6 N, Np shares edges with 6 Th, and corners with 6 Np (Np–N–Np 129°).", "The relaxed crystal is itself among the listed phases, one from Alexandria.", "In its magnetic order, a distortion strains the crystal by up to 0.5% and shifts atoms by up to 0.04 Å, which is averaged out in the structure that is given. Before that averaging, half of Np has 6 N (4 at 2.09 and 2 at 2.13 Å) and half has 6 N (2 at 2.13 and 4 at 2.17 Å).", "The band gap runs from the top of the valence bands at X in the minority spin to the bottom of the conduction bands at X in the other. The least direct gap within one spin lies at X. r²SCAN puts the filled 5f levels of neptunium too high and the empty ones too low, so the real gap may be much wider than r²SCAN's."]}, "run_times": {"relaxation_and_ground_state": ["The learned potential PET-OMat, first guess at the structure, which DFT may not use (22 atoms): 13 s on 4 vCPUs (AMD EPYC).", "r²SCAN single point, 8 runs (22 atoms): from 29 s (5×5×5 k-mesh, light settings) to 1.7 min (4×4×4 k-mesh, spin-polarised, light settings) on 4 vCPUs, summing to 6.9 min.", "r²SCAN single point, 23 runs (spin-polarised): from 11 s (22 atoms, 6×6×6 k-mesh, light settings) to 14 min (44 atoms, 108 k-points, light settings) on 16 vCPUs, summing to 56 min.", "r²SCAN relaxation, 6 runs (spin-polarised): from 51 s (22 atoms, 5×5×5 k-mesh, 5 steps) to 13 min (44 atoms, 36 k-points, 11 steps) on 16 vCPUs (Intel Xeon), summing to 32 min.", "r²SCAN single point with band energies, 3 runs (22 atoms, spin-polarised): from 26 s (128 k-points, bands at 13 k-points) to 91 s (128 k-points, bands at 92 k-points) on 16 vCPUs, summing to 2.4 min.", "r²SCAN+SOC single point with band energies, 2 runs (22 atoms, 48 k-points): 6.7 min (bands at 11 k-points) and 22 min (with a search for the band edges over many further k-points) on 16 vCPUs (Intel Xeon).", "Together these used 33 vCPU-hours."]}}